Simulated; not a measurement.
{"formula": "C9H8F7NSi", "space_group": "P-1", "property": "relaxed structure and formation energy", "method": {"name": "r²SCAN+rVV10", "program": "dft", "known_error": "On molecular and organic crystals with hydrogen in our tests, none with a Hubbard U, it put 14 formation energies 0.1 eV per atom below their measured enthalpies, and made volumes 5% too small, on average. Its competing phases and elements may have used any of our builds. Put on one zero, their energies agreed within 0.13 meV per atom in nine of ten, but about one magnetic run in fifty ended in another state."}, "notes": ["DFT took every step of the relaxation. No distortion of lower symmetry was looked for, except any that an order of spins or orbitals brings, so the crystal may be unstable against one.", "The hull is built from a list of measured and predicted phases of these elements, in the same method. Most of those were relaxed by a learned potential and then loosely by DFT, which in a few left the potential's cell as it was.", "The formation energy leaves out zero-point energy, which matters with so much hydrogen.", "The cohesive energy is relative to free atoms, and not to free molecules.", "An organic compound can lie far above the hull and still keep, since its bonds change only over high barriers.", "The groups are judged by their atoms' distances, and leave out bonds to metals.", "A label such as H1 counts that element's sites, in the structure's order.", "The formation energy is relative to N₂ molecules, H₂ molecules, diamond Si, graphite and F₂ molecules.", "Our list of phases has no other structure of this formula, so none was compared.", "In a crystal of molecules, the gap in r²SCAN+rVV10 was typically 35 to 45% narrower than by G₀W₀ in our tests."], "caution": "Some of these results are doubtful; see the notes after them.", "structure": {"cell": {"a": 5.382, "b": 10.88, "c": 9.993, "alpha": 69.49, "beta": 81.95, "gamma": 74.74}, "sites": [["N", "2i", 0.215, 0.4449, 0.3305], ["H", "2i", -0.1553, 0.6742, 0.4579], ["H", "2i", 0.119, 0.4544, 0.7835], ["H", "2i", -0.022, 0.7156, 0.5852], ["H", "2i", 0.0961, 0.4333, 0.1392], ["H", "2i", 0.1282, 0.5665, 0.5409], ["H", "2i", 0.4441, 0.2708, 0.2851], ["H", "2i", 0.5598, 0.3171, 0.4144], ["H", "2i", 0.587, 0.4115, 0.2312], ["Si", "2i", 0.2057, 0.6561, 0.0822], ["C", "2i", -0.0567, 0.6319, 0.558], ["C", "2i", -0.0009, 0.0014, 0.7115], ["C", "2i", 0.0864, 0.5061, 0.1949], ["C", "2i", 0.1015, 0.1082, 0.8624], ["C", "2i", 0.1271, 0.7929, 0.1636], ["C", "2i", 0.2312, 0.9018, 0.3172], ["C", "2i", 0.1671, 0.0063, 0.802], ["C", "2i", 0.2885, 0.8008, 0.256], ["C", "2i", 0.4641, 0.3566, 0.314], ["F", "2i", 0.0787, 0.7167, 0.9315], ["F", "2i", 0.0569, 0.9053, 0.6523], ["F", "2i", 0.2695, 0.1083, 0.9493], ["F", "2i", 0.3938, 0.9078, 0.4026], ["F", "2i", 0.3873, 0.9132, 0.8318], ["F", "2i", 0.5105, 0.7079, 0.2892], ["F", "2i", 0.4907, 0.3759, 0.9518]], "relaxed_in": "r²SCAN+rVV10", "before_relaxation": {"source": "a measured one from the Crystallography Open Database", "space_group": "P-1", "cell": {"a": 5.897, "b": 10.326, "c": 10.892, "alpha": 68.54, "beta": 80.39, "gamma": 74.53}, "sites": [["N", "2i", 0.1369, 0.4422, 0.3288], ["H", "2i", 0.0519, 0.6208, 0.5004], ["H", "2i", 0.075, 0.4908, 0.8228], ["H", "2i", 0.0883, 0.6852, 0.6036], ["H", "2i", 0.1614, 0.4014, 0.1569], ["H", "2i", 0.2067, 0.5255, 0.6191], ["H", "2i", 0.3252, 0.2489, 0.3481], ["H", "2i", 0.3598, 0.3061, 0.4572], ["H", "2i", 0.4777, 0.3627, 0.3135], ["Si", "2i", 0.2315, 0.6316, 0.093], ["C", "2i", 0.0698, 0.6009, 0.5919], ["C", "2i", 0.0762, 0.0039, 0.7281], ["C", "2i", 0.0931, 0.4817, 0.1876], ["C", "2i", 0.1018, 0.1289, 0.8673], ["C", "2i", 0.1171, 0.7813, 0.1604], ["C", "2i", 0.1433, 0.9105, 0.3017], ["C", "2i", 0.2001, 0.0239, 0.8136], ["C", "2i", 0.2357, 0.8052, 0.2471], ["C", "2i", 0.3415, 0.331, 0.3648], ["F", "2i", 0.1628, 0.6891, 0.9464], ["F", "2i", 0.1694, 0.9031, 0.6733], ["F", "2i", 0.2297, 0.1444, 0.9505], ["F", "2i", 0.2647, 0.9281, 0.3857], ["F", "2i", 0.4137, 0.9392, 0.8438], ["F", "2i", 0.4475, 0.7212, 0.2819], ["F", "2i", 0.4968, 0.4013, 0.9168]]}}, "values": {"formation_energy_eV_per_atom": -0.744, "energy_above_hull_meV_per_atom": 443, "cohesive_energy_eV_per_atom": 4.74, "band_gap_eV": 2.92, "gap_is_direct": false, "least_direct_gap_eV": 3.0, "density_g_per_cm3": 1.83, "volume_Å3_per_atom": 10.15, "magnetic_order": "none", "covalent_groups_of_non_metals_per_formula_unit": {"C9H8F7NSi": 1}, "dimensions_of_bonding": 0, "is_polar": false, "nearest_neighbours_Å": {"H–C": 1.09, "C–F": 1.32, "C–C": 1.39, "N–C": 1.46, "Si–F": 1.59}, "neighbours": {"N": "3 C at 1.46 Å", "H1, H2, H3, H4, H5, H6, H7 and H8": "1 C at 1.09 to 1.10 Å", "Si": "2 F at 1.59 Å (106° apart) and 2 C at 1.85 and 1.87 Å [SiF₂C₂ tetrahedron, angles 106 to 113°]", "C1 and C9": "3 H at 1.09 to 1.10 Å and 1 N at 1.46 Å", "C2, C4, C6, C7 and C8": "1 F at 1.32 to 1.34 Å and 2 C at 1.39 Å", "C3": "2 H at 1.10 Å (106° apart), 1 N at 1.46 Å and 1 Si at 1.85 Å (N–C–Si 110°)", "C5": "2 C at 1.39 Å (116° apart) and 1 Si at 1.87 Å", "F1 and F7": "1 Si at 1.59 Å", "F2, F3, F4, F5 and F6": "1 C at 1.32 to 1.34 Å"}, "lowest_mixture_of_other_formulas": [{"formula": "(NH4)2SiF6", "space_group": "P6_3mc", "share_of_atoms": 0.327, "formation_energy_eV_per_atom": -1.766, "structure_is_from": "the Materials Project"}, {"formula": "C", "share_of_atoms": 0.327}, {"formula": "HF", "space_group": "Cmc2_1", "share_of_atoms": 0.154, "formation_energy_eV_per_atom": -1.678, "structure_is_from": "our own calculations"}, {"formula": "CH4", "space_group": "I-43m", "share_of_atoms": 0.096, "formation_energy_eV_per_atom": -0.258, "structure_is_from": "the Materials Project"}, {"formula": "SiF4", "space_group": "I-43m", "share_of_atoms": 0.096, "formation_energy_eV_per_atom": -3.401, "structure_is_from": "the Materials Project"}], "energy_above_that_mixture_meV_per_atom": 443}, "measured": ["The calculation began from the structure of COD 7004541 (Woski et al., Dalton Transactions, 2008, doi:10.1039/b808388f)."], "notes_on_the_results": {"notes": ["The crystal's relaxation moved far from the starting structure.", "Its volume ends 11% smaller and its cell's a ends 9% shorter than in the measured structure from which it began. The calculation leaves out thermal and zero-point expansion.", "The strongest bonds, judged by their lengths, form separate H₈SiC₉NF₇ groups, and the shortest contact between those is H–H at 2.38 Å. Between atoms other than H it is F–F at 2.81 Å.", "Started from a learned potential's guess instead, DFT ends with 52 of the 52 atoms over 0.15 Å from the places that are given, by up to 1.52 Å for H, in a cell that is strained by up to 14%. That is 9 meV higher for all 52 atoms together, though on another k-mesh.", "No moments survive from a start with parallel spins.", "The band gap is indirect, from the zone-boundary point k = (0, 0.5, 0.5) to the zone-boundary point k = (0.5, 0.5, 0.5). The least direct gap lies at the zone-boundary point k = (0.5, 0.5, 0.5). Here k is in the reciprocal axes of the conventional cell."]}, "run_times": {"relaxation_and_ground_state": ["The learned potential PET-MAD, first guess at the structure, which DFT may not use (52 atoms): 60 s on 4 vCPUs (AMD EPYC).", "r²SCAN+rVV10 single point, 2 runs (52 atoms, 24 k-points, spin-polarised): 11 to 28 s each on 16 vCPUs.", "r²SCAN+rVV10 relaxation, 7 runs (52 atoms): from 10 s (16 k-points, 2 steps) to 31 s (24 k-points, 18 steps) on 16 vCPUs (AMD EPYC), summing to 2.3 min.", "r²SCAN+rVV10 single point with band energies, 3 runs (52 atoms, 24 k-points): from 16 s (bands at 81 k-points) to 20 s (bands at 30 k-points) on 16 vCPUs, summing to 53 s.", "Together these used 65 vCPU-minutes."]}}